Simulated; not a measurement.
{"formula": "Ba3Bi(BO3)3", "space_group": "R-3", "property": "lattice thermal conductivity", "of": {"temperature_K": 300}, "method": {"name": "the phonons' Boltzmann equation with three-phonon, four-phonon and isotope scattering, and wave-like tunnelling between branches, on forces from r²SCAN", "program": "The DFT code, phono3py 4.13 and FourPhonon 1.3, with our own scripts for the force constants", "known_error": "In our test of r²SCAN near 300 K on 7 crystals with such strongly damped phonons, it was typically a factor of 1.4 from the measured value, and mostly too low."}, "notes": ["The crystal is taken as perfectly ordered, and any mixing of its elements on one kind of site, as in a solid solution, would usually lower the conductivity, and greatly if their masses differ widely.", "The conductivity is a mean over directions, for the perfect lattice as it is at 0 K, whether or not that survives to this temperature.", "The force constants were fitted to the forces in 48 randomly displaced supercells, with Born charges found by perturbation theory with r²SCAN.", "The strongest bonds set the cubic forces' share, which says little of a loosely held atom.", "The carriers' medians are weighted by the heat that each mode carries, and that of the free path needn't be the product of the other two. These medians follow whichever modes still carry the heat, so more scattering can raise them.", "Branches are counted from the lowest at each wavevector.", "The phonons' mesh has 135 wavevectors, and a listed mode's share of the heat is that of all its equivalent wavevectors together. The modes nearest Γ also stand for the longer waves that the mesh misses, so their shares, and those of the lowest frequencies, depend on the mesh. The four-phonon rates are sampled at random, so the lifetime and share of a mode that is scattered mostly that way can be far off.", "Tunnelling between branches is in the conductivity, and is left out of the shares of the heat and of the medians.", "An element's sites are numbered in the order in which the structure lists them.", "Wavevectors q are in the reciprocal axes of the conventional cell. After ≡ comes the shortest equivalent one.", "The vibrations are calculated without spin–orbit coupling, which can shift them with such heavy atoms.", "The remaining notes are on the crystal's structure and ground state.", "With spin–orbit coupling a gap in r²SCAN is usually too narrow, so it needn't be nearer the real one than the gap without."], "caution": "Some of these results are doubtful; see the notes after them.", "values": {"conductivity_W_per_m_K": 0.98, "conductivity_by_axis_W_per_m_K": {"a": 0.87, "b": 0.87, "c": 1.2}, "isotopically_pure_conductivity_W_per_m_K": 0.99, "conductivity_in_100_nm_grains_W_per_m_K": 0.91, "conductivity_by_axis_within_one_100_nm_grain_W_per_m_K": {"a": 0.8, "b": 0.8, "c": 1.1}, "frequency_below_which_heat_is_carried_in_100_nm_grains_cm-1": {"50%": 41, "90%": 162}, "percent_of_heat_by_the_lowest_three_branches_in_100_nm_grains": 73, "lattice_thermal_diffusivity_mm2_per_s": 0.49, "isochoric_heat_capacity_MJ_per_m3_K": 2.01, "heat_carriers": {"median_free_path_nm": 17, "median_speed_km_per_s": 2.2, "median_lifetime_ps": 4.6, "percent_of_heat_capacity_that_carries_half_the_heat": 0.5}, "frequency_below_which_heat_is_carried_cm-1": {"50%": 37, "90%": 124}, "percent_of_heat_by_frequency_cm-1": {"0 to 25": 14, "25 to 50": 60, "50 to 75": 10, "75 to 100": 5, "100 to 125": 2, "125 to 150": 1, "150 to 175": 1, "175 to 200": 1, "200 to 225": 1, "225 to 250": 1, "over 250": 4}, "percent_of_heat_by_branch": {"1": 27, "2": 31, "3": 18, "4": 3, "5": 1, "6": 1, "7 to 96": 19}, "modes_that_carry_the_most_heat": [{"branch": 3, "at": "q = (1/3, 0, 0)", "equivalent_wavevectors": 6, "frequency_cm-1": 41, "speed_km_per_s": 3.7, "lifetime_ps": 4.8, "percent_of_heat": 9.5}, {"branch": 2, "at": "q = (1/3, 0, 0)", "equivalent_wavevectors": 6, "frequency_cm-1": 27, "speed_km_per_s": 2.7, "lifetime_ps": 8.8, "percent_of_heat": 9.2}, {"branch": 1, "at": "q = (1/3, 0, 0)", "equivalent_wavevectors": 6, "frequency_cm-1": 20, "speed_km_per_s": 2.1, "lifetime_ps": 11, "percent_of_heat": 6.6}, {"branch": 2, "at": "q = (1/3, 0, 1/5)", "equivalent_wavevectors": 6, "frequency_cm-1": 30, "speed_km_per_s": 2.5, "lifetime_ps": 7.5, "percent_of_heat": 5.2}, {"branch": 1, "at": "q = (0, 1/3, 1/5)", "equivalent_wavevectors": 6, "frequency_cm-1": 27, "speed_km_per_s": 2.2, "lifetime_ps": 9.1, "percent_of_heat": 5.1}, {"branch": 1, "at": "q = (1/3, 0, 1/5)", "equivalent_wavevectors": 6, "frequency_cm-1": 29, "speed_km_per_s": 2.4, "lifetime_ps": 7.2, "percent_of_heat": 4.7}, {"branch": 2, "at": "q = (0, 1/3, 1/5)", "equivalent_wavevectors": 6, "frequency_cm-1": 28, "speed_km_per_s": 2.1, "lifetime_ps": 8.5, "percent_of_heat": 4.3}, {"branch": 1, "at": "q = (0, 0, 1/5)", "equivalent_wavevectors": 2, "frequency_cm-1": 19, "speed_km_per_s": 2.6, "lifetime_ps": 16, "percent_of_heat": 3.6}], "heat_capacity_weighted_anharmonic_linewidth_percent_of_frequency": 7.2, "cubic_forces_at_classical_thermal_displacements_percent_of_harmonic": 14, "four_phonon_percent_of_heat_carrying_phonons_scattering": 19, "tunnelling_percent_of_conductivity": 45}, "structure": {"cell": {"a": 12.983, "c": 9.657}, "sites": [["Ba", "18f", 0.0394, 0.4667, 0.3074], ["Bi", "3a", 0, 0, 0], ["Bi", "3b", 0, 0, 0.5], ["B", "18f", 0.0576, 0.1968, 0.2381], ["O", "18f", 0.0058, 0.2569, 0.1839], ["O", "18f", 0.0386, 0.879, 0.1554], ["O", "18f", 0.0535, 0.1775, 0.3804]], "relaxed_in": "r²SCAN", "starting_structure": "a guess, made by putting other elements into another crystal's structure, and relaxing or resizing it with learned potentials"}, "ground_state": {"method": "r²SCAN", "program": "dft", "energy_above_hull_meV_per_atom": 0, "magnetic_order": "none"}, "notes_on_the_results": {"notes": ["The conductivity would be 14% higher without four-phonon scattering, and unchanged in the relaxation-time approximation.", "Our own correction for the longest sound waves, which phono3py's mesh samples poorly, gives 12% of the conductivity.", "The grains' walls are taken to scatter every phonon. The conductivity in grains includes 0.44 W/(m K) of tunnelling, which was calculated again with the walls' scattering added to the modes' widths. The values by axis within one grain include tunnelling.", "Tunnelling isn't calculated again for the mean values without four-phonon scattering and with one isotope of each element, but is held at 0.44 W/(m K).", "By the fitted force constants, the lowest optical mode at Γ is 54 cm⁻¹, with 50% of its kinetic energy on Bi (34% on Bi2 and 16% on Bi1), 31% on O (20% on O3) and 16% on Ba; and the lowest mode of the waves that double the cell, at q = (0, 1/2, 1) ≡ (1/2, 1/2, 0), is 25 cm⁻¹, with 43% of its kinetic energy on Bi (24% on Bi2 and 19% on Bi1), 36% on O (28% on O3) and 16% on Ba. Under 40 cm⁻¹ the fit can be off by tens of cm⁻¹, and can hide a weak instability. A mode can be low because its atoms are heavy, so these shares needn't show which atom is held most loosely.", "At 300 K its phonons are strongly damped. Heat then also shifts their frequencies, which is left out, and can change the value by a third or more.", "A separate calculation of its harmonic spectrum, by frozen waves, found no imaginary mode at its own wavevectors.", "The remaining notes are on the crystal's structure and ground state.", "Without spin–orbit coupling, a wide gap in r²SCAN of an oxide of Bi is typically within about 10% of the measured edge of absorption."]}, "run_times": {"this_property": ["Drawing of randomly displaced supercells: 3 s on 4 vCPUs (AMD EPYC).", "r²SCAN single point, 52 runs: from 9 s (96 atoms, 2 k-points) to 2.4 min (160 atoms, 2×2×2 k-mesh) on 16 vCPUs (Intel Xeon), summing to 25 min.", "r²SCAN DFPT permittivity and Born charges with their ground state (32 atoms, 3×3×3 k-mesh, further k-points of its own for the field's response): 47 s on 16 vCPUs (Intel Xeon).", "phono3py and FourPhonon, phonon Boltzmann transport with three-phonon scattering and randomly sampled four-phonon processes, after a fit of force constants to given forces (32 atoms, 135 three-phonon q-points): 6.1 min on 16 vCPUs (AMD EPYC).", "Together these used 8.4 vCPU-hours."]}}